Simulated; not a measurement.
{"material": "amorphous Hf₅₄Si₂₄Al₁₁Mg₁₁ oxide", "nominal_atomic_percent": {"Al": 3.88, "Hf": 19.05, "Mg": 3.88, "O": 64.73, "Si": 8.47}, "how_its_cells_were_made": "The learned potential PET-MAD-S 1.6 cooled 6 melts of about 100 atoms (starting temperature 3900 to 4500 K) at 86 to 99 K/ps, with its pressure corrected to DFT's, to 45% of their starting temperature, and then to 300 K in a few ps. VASP, in r²SCAN+rVV10 without spin, then relaxed each glass's atoms and volume at 0 K. Springs kept the hot anions from pairing. So fast a quench leaves more disorder than a real glass has, and the composition may really crystallise or unmix.", "cells": 6, "density": {"method": "The volume that VASP's r²SCAN+rVV10 gave after the learned potential's quench.", "known_error": "It was 4% from the measured density (root mean square) in 45 oxide glasses and dense films.", "g_per_cm3": 6.54}, "thermal_conductivity": {"method": "Calculated by the harmonic theory of Allen and Feldman, in r²SCAN+rVV10 without spin, by our plane-wave PAW DFT code. That relaxed each cell's atoms again at its volume, to 0.003 eV/Å, and found its force constants by perturbation theory, at 500 eV and Γ. They were interpolated to 4×4×4 wavevectors, with the long-ranged forces of the Born charges. A mode's diffusivity sums its couplings to the others by the heat flux, and we gave that sum's delta function a Gaussian's standard deviation of 1.2 to 1.3 meV, which is four spacings of the lower half of the modes. The modes have Bose–Einstein statistics, and the structure is frozen at every temperature. Anharmonicity, the long free paths of sound waves, any electrons' heat and a film's interfaces are left out.", "known_error": "It usually reads low, and it failed its check on films. For about 55 bulk oxide glasses at room temperature, it gave a median 0.8 of the measured value, and 0.65 to 1.1 for eight in ten. About a quarter of those were measured as diffusivities, which we multiplied by our own heat capacities. For 19 oxide and nitride films the median was 0.8 too, but that range was 0.5 to 1.6, and it predicted the changes between one laboratory's films no better than assuming none. In–Zn and In–Ga–Zn oxides read 0.45 to 0.75, and no oxide of Hf or Zr could be checked. Other temperatures are nearly unchecked, and the cold values can be much lower still, as Si₃N₄'s was at 100 K.", "numerical_tests": "In tests on three to fourteen oxide cells each, other k-points, a higher cutoff or HSE06 moved the value at 300 K by under 2%. Twice the atoms moved Al₂O₃'s by 2%, and SiO₂'s by −1 ± 8%. VASP's force constants, with our own sum, agreed within 3% in two cells.", "cautions": ["Some of these results are doubtful; see the notes after them."], "at_300_k_w_per_m_k": 0.734, "its_standard_error_over_the_cells": 0.02, "by_cell_at_300_k_w_per_m_k": {"1": 0.697, "2": 0.789, "3": 0.765, "4": 0.745, "5": 0.648, "6": 0.76}, "thermal_diffusivity_at_300_k_mm2_per_s": 0.312, "by_temperature_w_per_m_k": {"100 K": 0.359, "150 K": 0.498, "200 K": 0.602, "250 K": 0.678, "300 K": 0.734, "400 K": 0.806, "500 K": 0.848, "600 K": 0.874}, "notes_on_the_results": {"cautions": ["In cells 2 and 3, some interpolated modes away from Γ are imaginary, and are left out."]}}, "minimum_thermal_conductivity": {"method": "Cahill and Pohl's formula, for comparison, with the speeds of sound from Voigt's averages of VASP's r²SCAN+rVV10 elastic constants. For those a learned potential proposed how the ions follow a strain.", "known_error": "For about 75 oxides and nitrides, the value at 300 K was a median 1.0 times the measured one, and 0.7 to 1.6 for eight in ten. Such cells' Young's moduli average about a fifth under the measured ones, so the speeds are probably a tenth low.", "longitudinal_and_transverse_speeds_km_per_s": [4.88, 2.62], "at_300_k_w_per_m_k": 0.95, "at_high_temperature_w_per_m_k": 1.1}, "thermodynamics": {"method": "Our harmonic sums over the same r²SCAN+rVV10 modes of our DFT code, at constant volume.", "known_error": "They weren't checked against measurements. They leave out anharmonicity, expansion, the glass transition and the configurational entropy.", "heat_capacity_j_per_g_k": {"100 K": 0.141, "150 K": 0.215, "200 K": 0.276, "250 K": 0.323, "300 K": 0.36, "400 K": 0.41, "500 K": 0.44, "600 K": 0.459}, "vibrational_entropy_at_300_k_j_per_k_and_mole_of_atoms": 17.8, "zero_point_energy_mev_per_atom": 79.6}, "vibrations": {"method": "Our sums over the same harmonic r²SCAN+rVV10 modes and Allen–Feldman diffusivities of our DFT code, with the cells pooled. A participation ratio is 1 where all atoms share a mode's energy equally.", "known_error": "They weren't checked against measurements. In four cells of various glasses, VASP's wavenumbers agreed within about 5 cm⁻¹ (root mean square). So small a cell describes the lowest band poorly, and overstates a localised mode's participation ratio.", "columns": ["per cent of the modes", "their mean diffusivity in mm²/s", "per cent of the conductivity at 300 K", "their mean participation ratio at Γ", "per cent of the infrared intensity at Γ, by the Born charges of every cell"], "by_wavenumber_per_cm": {"0 to 100": [8.1, 0.569, 21.0, 0.2, 0.6], "100 to 200": [15.8, 0.347, 24.0, 0.3, 3.1], "200 to 300": [14.5, 0.291, 17.2, 0.37, 10.2], "300 to 400": [13.6, 0.279, 13.8, 0.35, 13.8], "400 to 500": [12.6, 0.252, 10.0, 0.33, 16.2], "500 to 600": [11.3, 0.239, 7.2, 0.31, 14.3], "600 to 700": [7.0, 0.251, 3.8, 0.23, 9.1], "700 to 800": [4.8, 0.147, 1.2, 0.13, 7.1], "800 to 900": [4.2, 0.125, 0.7, 0.09, 7.9], "900 to 1000": [4.8, 0.141, 0.7, 0.1, 10.0], "1000 to 1100": [2.6, 0.159, 0.3, 0.07, 5.7], "1100 to 1200": [0.6, 0.08, 0.0, 0.03, 1.9]}}, "dielectric_response": {"method": "Perturbation theory in r²SCAN+rVV10 by our DFT code, on a shifted 2×2×2 mesh, with the ions' part from the harmonic modes at Γ. One soft mode can dominate that part in a cell, so these are medians over every cell.", "known_error": "These weren't themselves checked against measurements. In 356 oxide cells both constants were a median 2% above those of a method in VASP, whose static constant erred by about 25% against measured oxides. That one was 1.6 to 1.8 times too high for five of nine films with much La or Zr, and only 0.4 to 0.6 of the four highest measured constants, those of Nb₂O₅, SrTa₂O₆, LaLuO₃ and a bismuth borate.", "electronic_dielectric_constant": 3.52, "static_dielectric_constant": 13.1, "mean_born_charges_e": {"Al": 2.98, "Hf": 4.76, "Mg": 2.19, "O": -2.15, "Si": 3.43}}, "run_times": ["r²SCAN+rVV10 relaxation, perturbation theory with a field and Allen–Feldman sums in our DFT code, 6 runs (99 to 102 atoms): 573 to 768 s each on 16 vCPUs (AMD EPYC)."]}